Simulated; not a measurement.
{"formula": "Pt9AuGa2", "space_group": "P4/mmm", "property": "electric field gradients and quadrupole couplings", "method": {"name": "r²SCAN", "program": "dft", "known_error": "These runs use's own PAW data, which differ from the ground state's."}, "notes": ["The gradients are for atoms at rest. Vzz is the tensor's principal value of largest size. A coupling is the size of eQVzz/h, for the isotope's tabulated quadrupole moment Q (Stone, IAEA, INDC(NDS)-0833, 2021). A site's number counts its element's sites in the structure's order.", "Spin–orbit coupling is left out, which can move the gradients at and beside Pt and Au. In our tests it moved some heavy elements' by next to nothing, and Bi's in Bi₂Se₃ by over half."], "caution": "Some of these results are doubtful; see the notes after them.", "structure": {"cell": {"a": 3.925, "c": 11.864}, "sites": [["Pt", "1a", 0, 0, 0], ["Pt", "2e", 0, 0.5, 0.5], ["Pt", "2g", 0, 0, 0.3387], ["Pt", "4i", 0, 0.5, 0.1753], ["Au", "1c", 0.5, 0.5, 0], ["Ga", "2h", 0.5, 0.5, 0.331]], "relaxed_in": "r²SCAN", "starting_structure": "a calculated one from the Alexandria database"}, "values": {"sites": {"Pt1": {"Vzz_1e21_V_per_m2": 3.39, "asymmetry": 0.0}, "Pt2": {"Vzz_1e21_V_per_m2": -13.8, "asymmetry": 0.06}, "Pt3": {"Vzz_1e21_V_per_m2": -12.6, "asymmetry": 0.0}, "Pt4": {"Vzz_1e21_V_per_m2": -5.91, "asymmetry": 0.3}, "Au": {"Vzz_1e21_V_per_m2": 2.03, "asymmetry": 0.0, "Vzz_axis": "along c", "isotope": "197Au", "quadrupole_coupling_size_MHz": 26.9, "highest_NQR_line_MHz": 13.4}, "Ga": {"Vzz_1e21_V_per_m2": -0.63, "asymmetry": 0.0, "isotope": "69Ga", "quadrupole_coupling_size_MHz": 2.62, "highest_NQR_line_MHz": 1.31}}}, "ground_state": {"method": "r²SCAN", "program": "dft", "energy_above_hull_meV_per_atom": 49, "magnetic_order": "none"}, "notes_on_the_results": {"notes": ["At Au, a coarser mesh of k-points changes the gradient by 17%.", "By Löwdin's projections in the DFT code, Au's d orbitals hold 9.64 electrons, and dxy + dx²−y² − (dxz + dyz)/2 − dz² is −0.03, with z along the axis of Vzz. These counts move charge from anions to cations, so they compare only between sites with like neighbours, and to about 0.03 electron. A positive imbalance makes Vzz more positive, but uneven p orbitals, which aren't counted, often outweigh it.", "The gradient at Pt1, Pt2, Pt3 and Pt4 is what is left of large parts that cancel.", "The gradient at Au is less sure than the known error says. Those of linear gold(I) were 11 to 38% too small, and those of square-planar gold(III) up to 1.9 mm/s off, most of all where the measured one is near zero.", "At Pt1, Pt2, Pt3, Pt4 and Ga, a coarser mesh of k-points may change the gradient by up to a quarter, or by 0.04 × 10²¹ V/m² where it is small.", "We haven't compared a gradient at Pt1, Pt2, Pt3 and Pt4 with measurement, so the known error doesn't cover it."]}, "run_times": {"this_property": ["r²SCAN single point with electric field gradients (12 atoms, 1,014 k-points): 1.7 min on 4 vCPUs (Intel Xeon).", "r²SCAN single point with electric field gradients on a coarser k-mesh as a check (12 atoms, 486 k-points): 45 s on 4 vCPUs (Intel Xeon).", "r²SCAN single point (12 atoms, 486 k-points): 46 s on 4 vCPUs (Intel Xeon).", "Together these used 13 vCPU-minutes."]}}